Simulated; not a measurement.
{"series": "Te in diamond", "what_changes": "the dopant's concentration, and with it the shape of its ordered array", "about": "These values are gathered from the members' own records, and the series may have further members that aren't given here. A pair of members is compared in the methods that have both. The methods disagree on it if two put it in opposite orders, each by more than any stated margin, and it's otherwise too close to tell if one is within that margin. Signs are counted likewise. A percentage is null where the mean size is within the margin. Agreement between methods doesn't show that they're right.", "quantities": [{"quantity": "free electrons for each dopant, with holes negative", "methods_and_checks": ["Plane-wave PAW calculations in VASP 6.6.1 (our patched build) of ordered supercells with the undoped lattice, on r²SCAN's structures (with rVV10 in a layered host), with no spin–orbit coupling. Our own script unfolds their bands onto the host's."], "members": [{"member": "0.781% of the C sites (1.4×10²¹ cm⁻³)", "note": "It lowers its site's symmetry to the point group 3m. Another site or form lies close, and the other methods might prefer it. In r²SCAN, TASK and LAK a band edge isn't well defined. In HSE06 other states lie between the host's edges, so the cell's own gap is narrower.", "HSE06": 0.0, "r²SCAN": 0.0, "TASK": 0.0, "LAK": 0.0}, {"member": "1.56% of the C sites (2.8×10²¹ cm⁻³)", "note": "It lowers its site's symmetry to the point group 3m. Another site or form lies close, and the other methods might prefer it. In HSE06, r²SCAN, TASK and LAK a band edge isn't well defined.", "HSE06": 0.0, "r²SCAN": 0.0, "TASK": 0.0, "LAK": 0.0}, {"member": "3.12% of the C sites (5.5×10²¹ cm⁻³)", "note": "It lowers its site's symmetry to the point group 3m. Another site or form lies close, and the other methods might prefer it. In r²SCAN, TASK and LAK its carriers are neither clearly free nor clearly bound. In HSE06, r²SCAN, TASK and LAK a band edge isn't well defined.", "HSE06": 0.0}], "agreement": {"margin": 0.15, "all methods": {"on_each_member's_sign": {"agree": 0, "disagree": 0, "too_close_to_tell": 2}, "on_each_pair's_order": {"agree": 0, "disagree": 0, "too_close_to_tell": 1}}, "r²SCAN against HSE06": {"on_each_member's_sign": {"agree": 0, "disagree": 0, "too_close_to_tell": 2}, "on_each_pair's_order": {"agree": 0, "disagree": 0, "too_close_to_tell": 1}, "mean_difference": 0.0, "mean_absolute_difference_as_percent_of_the_mean_size": null, "mean_absolute_difference_in_changes_between_members_as_percent_of_their_mean_size": null}, "TASK against HSE06": {"on_each_member's_sign": {"agree": 0, "disagree": 0, "too_close_to_tell": 2}, "on_each_pair's_order": {"agree": 0, "disagree": 0, "too_close_to_tell": 1}, "mean_difference": 0.0, "mean_absolute_difference_as_percent_of_the_mean_size": null, "mean_absolute_difference_in_changes_between_members_as_percent_of_their_mean_size": null}, "LAK against HSE06": {"on_each_member's_sign": {"agree": 0, "disagree": 0, "too_close_to_tell": 2}, "on_each_pair's_order": {"agree": 0, "disagree": 0, "too_close_to_tell": 1}, "mean_difference": 0.0, "mean_absolute_difference_as_percent_of_the_mean_size": null, "mean_absolute_difference_in_changes_between_members_as_percent_of_their_mean_size": null}}}, {"quantity": "the gap between the cell's own filled and empty bands, at the undoped lattice, in eV", "methods_and_checks": ["Plane-wave PAW calculations in VASP 6.6.1 (our patched build) of ordered supercells with the undoped lattice, on r²SCAN's structures (with rVV10 in a layered host), with no spin–orbit coupling. Our own script unfolds their bands onto the host's. It's over the k-points that were run, and counts the dopant's own bands. It's negative where they overlap, and isn't given where the carriers are clearly free or a band is partly filled."], "members": [{"member": "0.781% of the C sites (1.4×10²¹ cm⁻³)", "note": "It lowers its site's symmetry to the point group 3m. Another site or form lies close, and the other methods might prefer it. In r²SCAN, TASK and LAK a band edge isn't well defined. In HSE06 other states lie between the host's edges, so the cell's own gap is narrower.", "HSE06": 0.944, "r²SCAN": 0.361, "TASK": 0.387, "LAK": 0.504}, {"member": "1.56% of the C sites (2.8×10²¹ cm⁻³)", "note": "It lowers its site's symmetry to the point group 3m. Another site or form lies close, and the other methods might prefer it. In HSE06, r²SCAN, TASK and LAK a band edge isn't well defined.", "HSE06": 0.763, "r²SCAN": 0.21, "TASK": 0.228, "LAK": 0.358}, {"member": "3.12% of the C sites (5.5×10²¹ cm⁻³)", "note": "It lowers its site's symmetry to the point group 3m. Another site or form lies close, and the other methods might prefer it. In r²SCAN, TASK and LAK its carriers are neither clearly free nor clearly bound. In HSE06, r²SCAN, TASK and LAK a band edge isn't well defined.", "HSE06": 0.318, "r²SCAN": -0.207, "TASK": -0.197, "LAK": -0.062}], "agreement": {"margin": 0.01, "all methods": {"on_each_member's_sign": {"agree": 2, "disagree": 1}, "on_each_pair's_order": {"agree": 3, "disagree": 0}}, "r²SCAN against HSE06": {"on_each_member's_sign": {"agree": 2, "disagree": 1}, "on_each_pair's_order": {"agree": 3, "disagree": 0}, "mean_difference": -0.554, "mean_absolute_difference_as_percent_of_the_mean_size": 82.0, "mean_absolute_difference_in_changes_between_members_as_percent_of_their_mean_size": 9.3}, "TASK against HSE06": {"on_each_member's_sign": {"agree": 2, "disagree": 1}, "on_each_pair's_order": {"agree": 3, "disagree": 0}, "mean_difference": -0.536, "mean_absolute_difference_as_percent_of_the_mean_size": 79.4, "mean_absolute_difference_in_changes_between_members_as_percent_of_their_mean_size": 6.7}, "LAK against HSE06": {"on_each_member's_sign": {"agree": 2, "disagree": 1}, "on_each_pair's_order": {"agree": 3, "disagree": 0}, "mean_difference": -0.408, "mean_absolute_difference_as_percent_of_the_mean_size": 60.5, "mean_absolute_difference_in_changes_between_members_as_percent_of_their_mean_size": 9.6}}}, {"quantity": "the lattice's mean linear strain over the dopants' density, in Å³", "methods_and_checks": ["r²SCAN in VASP 6.6.1 (our patched build): the stress of an ordered supercell, relaxed at the undoped lattice, over the host's stiffness. Against measured lattices, for 17 dopants in Si, Ge, diamond, GaAs, GaSb and two oxides, the median error in the strain over the dopants' density was 0.25 Å³, or 9%, with every sign right, which passed our check. In those oxides, Nb's in SrTiO₃ was 1% too large, and Sn's in In₂O₃ 37% too small. It has no layered host."], "members": [{"member": "0.781% of the C sites (1.4×10²¹ cm⁻³)", "note": "It lowers its site's symmetry to the point group 3m. Another site or form lies close, and the other methods might prefer it. In r²SCAN, TASK and LAK a band edge isn't well defined. In HSE06 other states lie between the host's edges, so the cell's own gap is narrower.", "r²SCAN": 6.49}, {"member": "1.56% of the C sites (2.8×10²¹ cm⁻³)", "note": "It lowers its site's symmetry to the point group 3m. Another site or form lies close, and the other methods might prefer it. In HSE06, r²SCAN, TASK and LAK a band edge isn't well defined.", "r²SCAN": 6.48}, {"member": "3.12% of the C sites (5.5×10²¹ cm⁻³)", "note": "It lowers its site's symmetry to the point group 3m. Another site or form lies close, and the other methods might prefer it. In r²SCAN, TASK and LAK its carriers are neither clearly free nor clearly bound. In HSE06, r²SCAN, TASK and LAK a band edge isn't well defined.", "r²SCAN": 6.49}]}]}